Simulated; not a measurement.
{"material": "amorphous Al₀.₉Ta₀.₁O₁.₆ on InP", "family": "amorphous insulators on silicon, germanium and other cubic channels", "design": {"channel": "InP", "host": "Al", "guest": "Ta", "share": 0.1, "nitrogen": 0}, "what": "one cell of amorphous Al₀.₉Ta₀.₁O₁.₆", "formula": "Al41Ta5O74", "method": "Quenched from the melt with the learned potential PET-MAD, which also gave the vibrations, and relaxed with its cell in r²SCAN (our DFT code). The gap with vibrations is from one snapshot, so its difference from the gap at rest is noisy. A gap is at Γ. It passes over one filled level for every 20 anions, and up to as many empty ones that are spread over fewer than ten atoms. Our DFT code is version 0.2.0, and VASP is version 6.6.1, in our patched build r10. PET-MAD gives forces in two ways, as the gradient of its energy and by a quicker direct prediction, which needn't agree with it. This cell was quenched with the gradient, and the glasses in the method's own check against measurements with the direct forces. The optical permittivity is from r²SCAN in VASP.", "check_against_measurements": {"summary": "This method failed its check, against internal photoemission from one group on 12 channels and photoemission from seven groups on silicon. Between channels, a change in the insulator's conduction edge over the channel's valence edge was 0.68 eV off (root mean square), where 0.5 was allowed and predicting no change gives 0.70. A change of insulator was 0.69 eV off for electrons, against 0.64, and 0.87 for holes, against 0.92. Without silica, both were about twice as far off as predicting no change. Against internal photoemission, the conduction edges of insulators other than silica lay 0.5 eV too low on silicon, on average, and 0.5 eV too high on germanium. Barriers for holes were 0.7 eV too high on average, and Al₂O₃'s and HfO₂'s on silicon 0.9 to 2.3 eV too high. Nine of the alloy channels weren't compared, SiGe among them. The channel's gap, which the barrier for electrons subtracts, is unchecked, as are the density, the permittivity and the bonds.", "properties": {}}, "caveats": ["By our own rule, a cell is partly crystallised if its cations' strongest Bragg peak is over half a perfect crystal's. Glassy ones have 0.15 to 0.4 of it, and some lie between.", "The hybrid's gaps of these glasses can miss those of real films by about 2 eV either way. Silica's is 9.9 eV against a measured 8.9 (Afanas'ev and Stesmans, 2000)."], "quench_ps": 14.1, "partly_crystallised": false, "density_g_cm3": 3.568, "optical_permittivity_zz": 2.748, "gap_ev": {"r2scan": 4.536, "hse06": 5.64, "dielectric_dependent_pbe0": 7.52, "dielectric_dependent_pbe0_with_vibrations": 7.176}, "cations": {"Al": {"anions_around": 4.415, "median_bond_angstrom": 1.792}, "Ta": {"anions_around": 5.6, "median_bond_angstrom": 1.946}}, "largest_force_left_ev_angstrom": 0.032, "structure_from_learned_potential": {"lattice_angstrom": [[11.374, 0.0, 0.0], [0.0, 11.374, 0.0], [0.0, 0.0, 11.374]], "sites_fractional": [["O", 0.4571, 0.8605, 0.0561], ["O", 0.3287, 0.1063, 0.4659], ["O", 0.1129, 0.4483, 0.3326], ["O", 0.9889, 0.7088, 0.6232], ["O", 0.3985, 0.8386, 0.5348], ["Al", 0.8589, 0.9345, 0.3027], ["Al", 0.0345, 0.3266, 0.5641], ["O", 0.7563, 0.3783, 0.6224], ["O", 0.9546, 0.2573, 0.262], ["O", 0.2222, 0.712, 0.7538], ["O", 0.421, 0.0886, 0.9197], ["O", 0.5527, 0.92, 0.3058], ["Al", 0.6572, 0.7999, 0.2866], ["O", 0.1524, 0.3489, 0.1134], ["Al", 0.8444, 0.3711, 0.7437], ["O", 0.3844, 0.0055, 0.6778], ["Al", 0.6842, 0.3313, 0.9963], ["O", 0.1077, 0.2076, 0.4738], ["O", 0.5352, 0.8819, 0.8094], ["Al", 0.6975, 0.7501, 0.5093], ["Al", 0.9108, 0.6567, 0.2338], ["Ta", 0.0093, 0.4128, 0.2106], ["Al", 0.5951, 0.3045, 0.2766], ["Al", 0.4686, 0.7058, 0.0106], ["Al", 0.804, 0.207, 0.2381], ["O", 0.2053, 0.7363, 0.2194], ["O", 0.7359, 0.0651, 0.2901], ["O", 0.977, 0.2894, 0.7108], ["Al", 0.4396, 0.5525, 0.2462], ["O", 0.7962, 0.6369, 0.5545], ["Ta", 0.1301, 0.9149, 0.9037], ["O", 0.9615, 0.0218, 0.3655], ["O", 0.2942, 0.284, 0.341], ["Al", 0.7662, 0.1375, 0.8406], ["O", 0.5266, 0.1746, 0.3391], ["Al", 0.2835, 0.3532, 0.2011], ["Ta", 0.1818, 0.6175, 0.3229], ["O", 0.366, 0.6376, 0.3561], ["O", 0.5452, 0.0693, 0.1176], ["O", 0.0626, 0.5899, 0.1665], ["Al", 0.7001, 0.0415, 0.1124], ["Al", 0.9885, 0.1637, 0.394], ["Al", 0.2641, 0.349, 0.7499], ["Al", 0.6781, 0.6211, 0.0862], ["O", 0.686, 0.2659, 0.1407], ["Al", 0.0548, 0.1993, 0.8109], ["O", 0.5312, 0.3836, 0.715], ["O", 0.7926, 0.7642, 0.7847], ["O", 0.3658, 0.2329, 0.7654], ["O", 0.8571, 0.0982, 0.1293], ["Al", 0.2808, 0.6181, 0.8658], ["O", 0.7358, 0.6769, 0.2222], ["Al", 0.6839, 0.0694, 0.6325], ["Al", 0.4435, 0.9354, 0.9219], ["Al", 0.9338, 0.0545, 0.0077], ["O", 0.2124, 0.3341, 0.6062], ["O", 0.9963, 0.6571, 0.3708], ["O", 0.9112, 0.2545, 0.4905], ["O", 0.085, 0.0282, 0.0124], ["O", 0.4517, 0.5958, 0.5818], ["Al", 0.5023, 0.8953, 0.647], ["Al", 0.7996, 0.6239, 0.7123], ["O", 0.3161, 0.6774, 0.0094], ["Al", 0.3115, 0.973, 0.5425], ["O", 0.2933, 0.9232, 0.8747], ["O", 0.1508, 0.3197, 0.8586], ["O", 0.4492, 0.6568, 0.8463], ["O", 0.5428, 0.2858, 0.9473], ["O", 0.5159, 0.429, 0.2801], ["O", 0.649, 0.5956, 0.7569], ["Al", 0.2519, 0.2422, 0.4841], ["O", 0.7172, 0.4824, 0.0171], ["O", 0.7032, 0.1509, 0.5073], ["O", 0.9638, 0.4217, 0.0223], ["Al", 0.8395, 0.8149, 0.0718], ["Al", 0.4435, 0.7039, 0.4698], ["O", 0.1623, 0.0919, 0.7906], ["O", 0.586, 0.7129, 0.407], ["Al", 0.4613, 0.9543, 0.1846], ["O", 0.3277, 0.4857, 0.7853], ["O", 0.8514, 0.6623, 0.0365], ["O", 0.7097, 0.0742, 0.9629], ["O", 0.6158, 0.7826, 0.6385], ["O", 0.5858, 0.985, 0.5474], ["Al", 0.3164, 0.0833, 0.7948], ["Al", 0.7657, 0.2919, 0.4982], ["O", 0.7328, 0.3076, 0.3468], ["Al", 0.6306, 0.7519, 0.8094], ["Al", 0.4692, 0.1788, 0.0384], ["Al", 0.5194, 0.253, 0.7933], ["Al", 0.9489, 0.6062, 0.5095], ["O", 0.1066, 0.784, 0.9923], ["O", 0.3389, 0.0237, 0.2336], ["O", 0.386, 0.2521, 0.143], ["Al", 0.374, 0.1498, 0.3083], ["Al", 0.1137, 0.4124, 0.9763], ["O", 0.1915, 0.6721, 0.4905], ["O", 0.8691, 0.517, 0.8062], ["Al", 0.1712, 0.6678, 0.0734], ["O", 0.9219, 0.8192, 0.2052], ["O", 0.6288, 0.1549, 0.7481], ["O", 0.7659, 0.8462, 0.3989], ["O", 0.5218, 0.6228, 0.1335], ["O", 0.7181, 0.8872, 0.1453], ["Al", 0.8622, 0.5248, 0.9651], ["Ta", 0.4915, 0.5388, 0.7251], ["O", 0.1726, 0.9145, 0.5686], ["O", 0.8841, 0.9108, 0.957], ["O", 0.876, 0.4978, 0.2395], ["Al", 0.6168, 0.0553, 0.3993], ["O", 0.2943, 0.508, 0.2058], ["O", 0.6275, 0.718, 0.9675], ["Al", 0.8748, 0.894, 0.7975], ["Ta", 0.1426, 0.7619, 0.6201], ["O", 0.0282, 0.8847, 0.7726], ["O", 0.9962, 0.4726, 0.5551], ["O", 0.7711, 0.2999, 0.8672], ["O", 0.9291, 0.138, 0.8786], ["O", 0.1577, 0.5541, 0.9469], ["O", 0.7964, 0.0137, 0.729]]}, "structure_after_r2scan": {"lattice_angstrom": [[11.837, 0.098, 0.244], [0.098, 11.324, -0.113], [0.244, -0.113, 11.099]], "sites_fractional": [["O", 0.459, 0.8589, 0.0528], ["O", 0.322, 0.1031, 0.4674], ["O", 0.118, 0.4446, 0.3333], ["O", 0.9908, 0.7216, 0.6074], ["O", 0.4101, 0.8388, 0.5277], ["Al", 0.866, 0.9164, 0.3027], ["Al", 0.0298, 0.3275, 0.5687], ["O", 0.7701, 0.4096, 0.6399], ["O", 0.9464, 0.2667, 0.2792], ["O", 0.2175, 0.7136, 0.7538], ["O", 0.4261, 0.0912, 0.9198], ["O", 0.5588, 0.9309, 0.3028], ["Al", 0.6604, 0.8154, 0.2869], ["O", 0.1534, 0.3434, 0.1145], ["Al", 0.8509, 0.3656, 0.7608], ["O", 0.3842, 0.0029, 0.6791], ["Al", 0.6793, 0.337, 0.0001], ["O", 0.0937, 0.2063, 0.4678], ["O", 0.5276, 0.875, 0.8042], ["Al", 0.7039, 0.7385, 0.502], ["Al", 0.9566, 0.6522, 0.2149], ["Ta", 0.0147, 0.4079, 0.2181], ["Al", 0.5963, 0.318, 0.2934], ["Al", 0.4602, 0.7033, 0.994], ["Al", 0.8, 0.2306, 0.2456], ["O", 0.2049, 0.7353, 0.2188], ["O", 0.7168, 0.1066, 0.2966], ["O", 0.9791, 0.291, 0.72], ["Al", 0.4347, 0.5495, 0.2386], ["O", 0.8034, 0.6287, 0.5418], ["Ta", 0.1232, 0.9179, 0.904], ["O", 0.9411, 0.0221, 0.3692], ["O", 0.2854, 0.282, 0.3461], ["Al", 0.7677, 0.1278, 0.8422], ["O", 0.5172, 0.194, 0.3543], ["Al", 0.2742, 0.3489, 0.2053], ["Ta", 0.191, 0.6166, 0.324], ["O", 0.3724, 0.6507, 0.3451], ["O", 0.5552, 0.073, 0.1143], ["O", 0.085, 0.578, 0.1599], ["Al", 0.707, 0.063, 0.1335], ["Al", 0.9726, 0.162, 0.4026], ["Al", 0.2593, 0.3423, 0.7486], ["Al", 0.6499, 0.6195, 0.0681], ["O", 0.6813, 0.2821, 0.1492], ["Al", 0.0524, 0.1935, 0.8153], ["O", 0.532, 0.3698, 0.7092], ["O", 0.7888, 0.744, 0.7697], ["O", 0.363, 0.2312, 0.7695], ["O", 0.8565, 0.1291, 0.1323], ["Al", 0.2818, 0.614, 0.8541], ["O", 0.7086, 0.717, 0.1677], ["Al", 0.6855, 0.0661, 0.6375], ["Al", 0.4348, 0.9346, 0.9192], ["Al", 0.9036, 0.0473, 0.0041], ["O", 0.1979, 0.3224, 0.6101], ["O", 0.0198, 0.6573, 0.366], ["O", 0.9004, 0.2538, 0.5102], ["O", 0.055, 0.023, 0.0124], ["O", 0.4617, 0.5859, 0.5631], ["Al", 0.5044, 0.8964, 0.6414], ["Al", 0.7846, 0.5802, 0.6972], ["O", 0.3139, 0.6821, 0.9995], ["Al", 0.3167, 0.968, 0.5425], ["O", 0.2873, 0.9352, 0.8873], ["O", 0.148, 0.3133, 0.86], ["O", 0.4403, 0.6454, 0.8327], ["O", 0.5445, 0.288, 0.9526], ["O", 0.5183, 0.4416, 0.2887], ["O", 0.6373, 0.5878, 0.7403], ["Al", 0.2341, 0.2301, 0.4842], ["O", 0.7223, 0.4871, 0.0199], ["O", 0.6917, 0.1735, 0.5277], ["O", 0.9694, 0.4162, 0.0271], ["Al", 0.833, 0.7997, 0.0857], ["Al", 0.4556, 0.7025, 0.4589], ["O", 0.1621, 0.0883, 0.7926], ["O", 0.5964, 0.7117, 0.3958], ["Al", 0.4715, 0.9577, 0.1814], ["O", 0.3256, 0.4789, 0.7677], ["O", 0.8911, 0.6548, 0.05], ["O", 0.7372, 0.0625, 0.9756], ["O", 0.6172, 0.7829, 0.6276], ["O", 0.588, 0.9939, 0.5475], ["Al", 0.3121, 0.0821, 0.8008], ["Al", 0.7632, 0.309, 0.5142], ["O", 0.7285, 0.3332, 0.3631], ["Al", 0.6341, 0.7488, 0.7905], ["Al", 0.4722, 0.1793, 0.0431], ["Al", 0.5136, 0.244, 0.7977], ["Al", 0.9557, 0.6093, 0.5037], ["O", 0.1112, 0.7864, 0.9937], ["O", 0.3518, 0.0292, 0.2311], ["O", 0.3843, 0.2531, 0.1482], ["Al", 0.3774, 0.1576, 0.3089], ["Al", 0.1154, 0.4129, 0.9786], ["O", 0.1986, 0.669, 0.4941], ["O", 0.8652, 0.5124, 0.8171], ["Al", 0.1774, 0.6697, 0.067], ["O", 0.9313, 0.8049, 0.2086], ["O", 0.6296, 0.1451, 0.7649], ["O", 0.7683, 0.8391, 0.399], ["O", 0.5048, 0.6053, 0.1093], ["O", 0.7602, 0.9201, 0.1789], ["Al", 0.8695, 0.5224, 0.9773], ["Ta", 0.4882, 0.5272, 0.7106], ["O", 0.1818, 0.9137, 0.5675], ["O", 0.8746, 0.889, 0.9582], ["O", 0.8933, 0.5113, 0.2481], ["Al", 0.6114, 0.0817, 0.4102], ["O", 0.297, 0.5016, 0.21], ["O", 0.6145, 0.7097, 0.947], ["Al", 0.8724, 0.8708, 0.7942], ["Ta", 0.1386, 0.7665, 0.6229], ["O", 0.0266, 0.8777, 0.7725], ["O", 0.9958, 0.4746, 0.5544], ["O", 0.7696, 0.2912, 0.8737], ["O", 0.9251, 0.127, 0.8674], ["O", 0.1673, 0.5491, 0.9418], ["O", 0.7925, 0.9993, 0.7272]]}, "run_times": ["r²SCAN and HSE06 on the channel's crystal in our DFT code (8 atoms): 28 s on 16 vCPUs (AMD EPYC).", "melt and quench of the insulator on the channel with PET-MAD, 10 runs (266 atoms): 840 to 1,699 s each on 16 vCPUs (AMD EPYC, Intel Xeon).", "r²SCAN relaxation of the stack in our DFT code, 10 runs (266 atoms): 179 to 318 s each on 16 vCPUs (AMD EPYC, Intel Xeon).", "melt, quench and vibrations of the glass with PET-MAD, on its energy's gradient, 6 runs (120 atoms): 2,343 to 4,882 s each on 4 vCPUs (AMD EPYC, Intel Xeon).", "r²SCAN relaxation of the glass in our DFT code, 6 runs (120 atoms): 90 to 386 s each on 16 vCPUs (AMD EPYC, Intel Xeon).", "levels of the glass in our DFT code, once with HSE06 and twice with dielectric-dependent PBE0, 6 runs (120 atoms): 142 to 368 s each on 16 vCPUs (AMD EPYC)."]}